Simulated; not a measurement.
{"formula": "LiSrBO3", "space_group": "P2_1/c", "property": "the gap and the moments in a hybrid functional", "method": {"name": "a hybrid functional, starting from the crystal as relaxed in r²SCAN", "program": "dft", "settings": {"hybrid": "PBE0"}, "run_in": "PBE0", "as_run": ["The DFT code calculated the crystal as relaxed in r²SCAN, with no atom moved, in PBE0, which has 25% exact exchange at every range, with the rest of exchange and correlation from PBE."], "in_general": "Bands and any moments are made self-consistent in the hybrid from the ground state's magnetic order, with atoms held and without spin–orbit coupling. The less a crystal screens, the more exact exchange it needs. In our tests against 125 nonmagnetic solids' measured gaps, HSE06 was mostly nearer where PBE0 gave under 5 eV, which averaged 0.5 too wide. PBE0 was nearer above. Beyond 6.5 eV both fell short. The DFT code gives the levels and the moments, and our own scripts find the band edges among them."}, "notes": ["The DFT code calculated the crystal as relaxed in r²SCAN, with no atom moved, in PBE0, which has 25% exact exchange at every range, with the rest of exchange and correlation from PBE."], "values": {"band_gap_by_PBE0_in_eV": 6.97}, "structure": {"cell": {"a": 6.478, "b": 6.699, "c": 7.682, "beta": 122.64}, "sites": [["Li", "4e", 0.0915, 0.0918, 0.1937], ["Sr", "4e", 0.3347, 0.6238, 0.135], ["B", "4e", 0.2359, 0.135, 0.9256], ["O", "4e", 0.0582, 0.1123, 0.7168], ["O", "4e", 0.2574, 0.5098, 0.5621], ["O", "4e", 0.3851, 0.1997, 0.4924]], "relaxed_in": "r²SCAN", "starting_structure": "a measured one from the Crystallography Open Database"}, "notes_on_the_results": {"notes": ["Band gap (PBE0): 6.97 eV, indirect, from the zone-boundary point k = (0.5, 0, 0) to Γ. The least direct gap is 7.23 eV, at a point near k = (0.02, 0, 0.06). r²SCAN's own gap is 5.16 eV, and its least direct gap is 5.41 eV. Here k is in the reciprocal axes of the conventional cell."]}, "run_times": {"this_calculation": ["PBE0 single point with band energies (24 atoms, 3×3×3 k-mesh, bands at 8 k-points): 56 s on 16 vCPUs (Intel Xeon)."]}}